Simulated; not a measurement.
{"formula": "YbTaO4", "space_group": "P2/c", "property": "lattice thermal conductivity", "of": {"temperature_K": 300}, "method": {"name": "the phonons' Boltzmann equation with three-phonon, four-phonon and isotope scattering but none by spins, and wave-like tunnelling between branches, on forces from r²SCAN", "program": "The DFT code, phono3py 4.13 and FourPhonon 1.3, with our own scripts for the force constants", "known_error": "In our test of r²SCAN near 300 K on 44 crystals that are bonded in three dimensions, it lay typically 13% above single crystals' measured values and 50% above polycrystals', and one in ten was off by a factor of 2. None of those was a metal or a magnet, or held hydrogen."}, "notes": ["The crystal is taken as perfectly ordered, and any mixing of its elements on one kind of site, as in a solid solution, would usually lower the conductivity, and greatly if their masses differ widely.", "The conductivity is a mean over directions, for the perfect lattice as it is at 0 K, whether or not that survives to this temperature.", "The force constants were fitted to the forces in 118 randomly displaced supercells, with Born charges found by perturbation theory with PBEsol+U, on the crystal as relaxed in that, with a U of 5.4 eV on Yb.", "The forces are those of the ferromagnetic state that was calculated, at 0 K. Heat that the spins carry is left out, and so is their scattering of phonons. That scattering would lower the lattice's part, above all where the spins are disordered. In our test at 300 K, MnF₂, MnO and MnTe, and NiO and Fe₂O₃ with a U, came out at 0.7 to 1.4 times their measured conductivities, but Cr₂O₃ at 3.4 times.", "The strongest bonds set the cubic forces' share, which says little of a loosely held atom.", "The carriers' medians are weighted by the heat that each mode carries, and that of the free path needn't be the product of the other two. These medians follow whichever modes still carry the heat, so more scattering can raise them.", "Branches are counted from the lowest at each wavevector.", "The phonons' mesh has 729 wavevectors, and a listed mode's share of the heat is that of all its equivalent wavevectors together. The modes nearest Γ also stand for the longer waves that the mesh misses, so their shares, and those of the lowest frequencies, depend on the mesh.", "Tunnelling between branches is in the conductivity, and is left out of the shares of the heat and of the medians.", "The heat capacity and the diffusivity too are the vibrations' alone.", "Wavevectors q are in the reciprocal axes of the conventional cell.", "The values leave out spin–orbit coupling.", "The remaining notes are on the crystal's structure and ground state.", "r²SCAN binds trivalent Yb too weakly, by about 0.6 eV for each Yb atom beyond its usual error, and divalent YbCl₂ by 0.4, in our tests against measurement. It also puts Yb's filled 4f levels too high, which narrows the gap of a compound of divalent Yb or closes it.", "Beside the open 4f shell of trivalent Ce, Eu or Yb, the gap in r²SCAN usually opens at the 4f levels, and was 4 to 8 times too narrow in our tests on five oxides.", "With spin–orbit coupling a gap in r²SCAN is usually too narrow, so it needn't be nearer the real one than the gap without.", "r²SCAN can choose the wrong magnetic order, or give one to a crystal that really has none."], "caution": "The crystal's structure or ground state is in some doubt; see the notes after the results.", "structure": {"cell": {"a": 5.073, "b": 5.389, "c": 5.248, "beta": 96.17}, "sites": [["Yb", "2e", 0, 0.2346, 0.25], ["Ta", "2f", 0.5, 0.6994, 0.25], ["O", "4g", 0.2502, 0.0778, 0.5942], ["O", "4g", 0.2656, 0.4379, 0.9923]], "relaxed_in": "r²SCAN", "starting_structure": "a calculated one from the Materials Project"}, "values": {"conductivity_W_per_m_K": 6.2, "conductivity_by_axis_W_per_m_K": {"a": 7.1, "b": 4.2, "c": 7.2}, "principal_conductivities_W_per_m_K": [4.2, 6.5, 7.9], "isotopically_pure_conductivity_W_per_m_K": 6.2, "conductivity_in_100_nm_grains_W_per_m_K": 4.4, "conductivity_by_axis_within_one_100_nm_grain_W_per_m_K": {"a": 4.8, "b": 3.3, "c": 5.1}, "frequency_below_which_heat_is_carried_in_100_nm_grains_cm-1": {"50%": 84, "90%": 377}, "percent_of_heat_by_the_lowest_three_branches_in_100_nm_grains": 58, "lattice_thermal_diffusivity_mm2_per_s": 2.3, "isochoric_heat_capacity_MJ_per_m3_K": 2.66, "heat_carriers": {"median_free_path_nm": 23, "median_speed_km_per_s": 2.6, "median_lifetime_ps": 8.5, "percent_of_heat_capacity_that_carries_half_the_heat": 1.4}, "frequency_below_which_heat_is_carried_cm-1": {"50%": 65, "90%": 307}, "percent_of_heat_by_frequency_cm-1": {"0 to 50": 38, "50 to 100": 32, "100 to 150": 12, "150 to 200": 4, "200 to 250": 2, "250 to 300": 2, "300 to 350": 2, "350 to 400": 2, "400 to 450": 1, "450 to 500": 1, "over 500": 4}, "percent_of_heat_by_branch": {"1": 18, "2": 28, "3": 23, "4": 2, "5": 2, "6": 3, "7 to 36": 23}, "modes_that_carry_the_most_heat": [{"branch": 3, "at": "q = (1/9, 0, 0)", "equivalent_wavevectors": 2, "frequency_cm-1": 44, "speed_km_per_s": 5.8, "lifetime_ps": 59, "percent_of_heat": 5.2}, {"branch": 3, "at": "q = (0, 0, 1/9)", "equivalent_wavevectors": 2, "frequency_cm-1": 41, "speed_km_per_s": 5.7, "lifetime_ps": 54, "percent_of_heat": 4.3}, {"branch": 2, "at": "q = (1/9, 0, 1/9)", "equivalent_wavevectors": 2, "frequency_cm-1": 34, "speed_km_per_s": 3.1, "lifetime_ps": 88, "percent_of_heat": 1.7}, {"branch": 2, "at": "q = (1/9, 0, −1/9)", "equivalent_wavevectors": 2, "frequency_cm-1": 31, "speed_km_per_s": 2.9, "lifetime_ps": 79, "percent_of_heat": 1.6}, {"branch": 2, "at": "q = (0, 0, 1/9)", "equivalent_wavevectors": 2, "frequency_cm-1": 19, "speed_km_per_s": 2.6, "lifetime_ps": 77, "percent_of_heat": 1.3}, {"branch": 3, "at": "q = (1/9, 1/9, 0)", "equivalent_wavevectors": 4, "frequency_cm-1": 51, "speed_km_per_s": 5.0, "lifetime_ps": 12, "percent_of_heat": 1.3}, {"branch": 2, "at": "q = (0, 1/9, 0)", "equivalent_wavevectors": 2, "frequency_cm-1": 20, "speed_km_per_s": 2.9, "lifetime_ps": 65, "percent_of_heat": 1.3}, {"branch": 3, "at": "q = (1/9, 0, −1/9)", "equivalent_wavevectors": 2, "frequency_cm-1": 50, "speed_km_per_s": 4.9, "lifetime_ps": 23, "percent_of_heat": 1.3}], "heat_capacity_weighted_anharmonic_linewidth_percent_of_frequency": 2.0, "cubic_forces_at_classical_thermal_displacements_percent_of_harmonic": 14, "four_phonon_percent_of_heat_carrying_phonons_scattering": 5, "tunnelling_percent_of_conductivity": 5}, "ground_state": {"method": "r²SCAN", "program": "dft", "energy_above_hull_meV_per_atom": 0, "magnetic_order": "ferromagnetic", "kind_of_order_is_decided_in_this_method": false}, "notes_on_the_results": {"notes": ["The direction of the lowest principal value lies along b.", "The conductivity would be 5% higher without four-phonon scattering, and 1% lower in the relaxation-time approximation.", "Our own correction for the longest sound waves, which phono3py's mesh samples poorly, gives 12% of the conductivity.", "The grains' walls are taken to scatter every phonon. The conductivity in grains includes 0.33 W/(m K) of tunnelling, which was calculated again with the walls' scattering added to the modes' widths. The values by axis within one grain include tunnelling.", "Tunnelling isn't calculated again for the mean values without four-phonon scattering and with one isotope of each element, but is held at 0.32 W/(m K).", "By the fitted force constants, the lowest optical mode at Γ is 102 cm⁻¹, moving the atoms mostly along b, with 53% of its kinetic energy on Yb, 34% on Ta and 13% on O; and the lowest mode of the waves that double the cell, at q = (0, 1/2, 0), is 64 cm⁻¹, with 52% of its kinetic energy on Yb and 41% on Ta. A mode can be low because its atoms are heavy, so these shares needn't show which atom is held most loosely.", "A separate calculation of its harmonic spectrum, by frozen waves, found no imaginary mode at its own wavevectors.", "The remaining notes are on the crystal's structure and ground state.", "The magnetic order is undecided, since the lowest states are too close to rank with confidence.", "The gap depends on the order: in r²SCAN and on the same k-points, another state, with opposed spins and no net moment, has a gap that is 0.11 eV wider."]}, "run_times": {"this_property": ["Drawing of randomly displaced supercells: 2 s on 4 vCPUs (AMD EPYC).", "r²SCAN single point, 122 runs (spin-polarised): from 16 s (36 atoms, 12 k-points) to 66 s (60 atoms, 18 k-points) on 16 vCPUs (AMD EPYC), summing to 82 min.", "PBEsol+U single point, 5 runs (12 atoms, spin-polarised): from 9 s (36 k-points, light settings) to 80 s (280 k-points) on 4 vCPUs (AMD EPYC), summing to 2.6 min.", "PBEsol+U search for the lowest filling of the orbitals, 2 runs (12 atoms, 3×3×3 k-mesh, spin-polarised, light settings): 7 to 44 s each on 4 vCPUs (AMD EPYC).", "PBEsol+U relaxation (12 atoms, 72 k-points, spin-polarised, 10 steps): 47 s on 16 vCPUs (AMD EPYC).", "PBEsol+U single point with band energies, 2 runs (12 atoms, 280 k-points, spin-polarised): 24 s (bands at 20 k-points) and 28 s (bands at 149 k-points) on 16 vCPUs (AMD EPYC).", "PBEsol+U DFPT permittivity and Born charges with their ground state (12 atoms, 108 k-points, 144-point k-mesh for the field's response in a reduced basis, spin-polarised): 2.8 min on 16 vCPUs (AMD EPYC).", "phono3py and FourPhonon, phonon Boltzmann transport with three-phonon scattering and randomly sampled four-phonon processes, after a fit of force constants to given forces (12 atoms, 729 three-phonon q-points): 6.5 min on 16 vCPUs (AMD EPYC).", "Together these used 25 vCPU-hours."]}}